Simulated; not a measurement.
{"material": "amorphous AlYO₃ on monolayer MoS₂", "family": "amorphous insulators on monolayer channels", "design": {"channel": "MoS2", "host": "Y", "guest": "Al", "share": 0.5, "nitrogen": 0}, "what": "one periodic stack of amorphous AlYO₃ and monolayer MoS₂, with two interfaces", "formula": "Al24Mo12Y24H8O76S24", "method": "A stack is periodic, with one perfect trigonal prismatic sheet of 12 formula units between the two faces of a film of the insulator. The film was melted and quenched alone by the learned potential PET-MAD, with every mass set to 25 u, and four hydrogens on each face, which extra anions balance (two H₂O in an oxide). Restraints kept it within 21 Å, the anions apart, and each hydrogen on an anion near its face. That potential, with D3's dispersion, laid the sheet on the film and set the stack's height. Then r²SCAN+rVV10 relaxed its atoms for up to about eight steps at Γ, and r²SCAN at one other k-point lined up the sheet and the film's middle by the potentials at their atoms. The insulator's edges are medians over 6 cells of the glass alone, which PET-MAD quenched and r²SCAN relaxed. They are from PBE0 with 1/ε∞ of exact exchange, in one snapshot of PET-MAD's zero-point and 300 K vibrations. The sheet is cut from the 2H crystal, as r²SCAN+rVV10 relaxes that. Its edges are the free sheet's in HSE06, each moved as spin–orbit coupling moves r²SCAN's. The code is our DFT code, but for the crystal, the spin–orbit shifts and the glass's ε∞, which are VASP's.", "check_against_measurements": {"summary": "This method failed its check, against 20 barriers for holes by photoemission on MoS₂ and WS₂ of one or more layers. A change of insulator was 1.31 eV off (root mean square), where 0.5 was allowed and predicting no change gives 1.28. The values were 1.0 eV off, and the worst, one each of TiO₂ and ZnO, 2.5 eV. Three changes of channel on silica were 0.95 eV off, against 0.57. Six conduction edges by internal photoemission were from 0.4 eV too low to 1.4 eV too high. These figures are from before hydrogen was tethered to the anions in the melt. The channel's gap, which the barrier for electrons subtracts, is unchecked, as are the density, the permittivity and the bonds.", "properties": {}}, "caveats": ["The barriers rest on the dipoles of the film's faces, which the potential and the assumed amount of hydrogen set, and the standard errors leave that out. The potential feels no long-range field, and nothing keeps a film unpolarised. So a stack's barriers are for the film's middle, between faces whose own can differ by 2 eV. An insulator that is grown on a sheet may meet it quite differently, and its screening of the sheet's gap isn't included.", "A stack has a gap if r²SCAN gives it over 0.3 eV at its one k-point. The others are averaged in, and the mean is unsound if they are the majority.", "By our own rule, a cell is partly crystallised if its cations' strongest Bragg peak is over half a perfect crystal's. Glassy ones have 0.15 to 0.4 of it, and some lie between.", "The hybrid's gaps of these glasses can miss those of real films by about 2 eV either way. Silica's is 9.9 eV against a measured 8.9 (Afanas'ev and Stesmans, 2000).", "The quick quench leaves defects in some films, such as molecules of water, or silicon with under four anions."], "against_photoemission": "This very pair wasn't compared. In the check's Al₂O₃ on monolayer MoS₂, the insulator's conduction edge over the channel's valence edge is 0.31 eV above one group's measured value, and the barrier for holes is 0.61 eV below one group's measured value. In the check's Al₂O₃ on multilayer MoS₂, the barrier for holes is within 0.1 eV of the median of 2 series of measurements (whose values span 0.0 eV). In the check's Al₀.₅₇Hf₀.₄₃O₁.₇₂ on multilayer MoS₂, the barrier for holes is 0.18 eV below one group's measured value. In the check's Al₀.₇₁Hf₀.₂₉O₁.₆₅ on multilayer MoS₂, the barrier for holes is 0.25 eV below one group's measured value. This design may miss by another amount.", "this_stack": {"electron_barrier_ev": 3.372, "hole_barrier_ev": 0.958, "r2scan_gap_at_one_k_point_ev": 1.297}, "mean_of_all_stacks": {"electron_barrier_ev": 3.082, "hole_barrier_ev": 1.247, "percent_with_a_gap": 100.0}, "partly_crystallised": false, "strongest_bragg_peak_of_the_cations": 0.245, "closest_pair_across_without_hydrogen": {"atoms": "S–O", "angstrom": 3.01}, "hydrogens_on_no_anion": 0, "oxygens_with_two_or_more_hydrogens": 0, "quench_ps": 14.7, "structure_from_learned_potential": {"lattice_angstrom": [[11.0, 0.0, 0.0], [-5.5, 9.526, 0.0], [0.0, 0.0, 25.891]], "sites_fractional": [["Mo", 0.1707, 0.6572, 0.0558], ["S", 0.8378, 0.3238, 0.9943], ["S", 0.8349, 0.3202, 0.1132], ["Mo", 0.3365, 0.9898, 0.0555], ["S", 0.005, 0.659, 0.996], ["S", 0.0034, 0.6551, 0.1163], ["Mo", 0.1714, 0.1566, 0.0566], ["S", 0.8384, 0.8233, 0.9987], ["S", 0.8368, 0.823, 0.1172], ["Mo", 0.3378, 0.4911, 0.0558], ["S", 0.0043, 0.1546, 0.9975], ["S", 0.0043, 0.1582, 0.1162], ["Mo", 0.5038, 0.8233, 0.0555], ["S", 0.172, 0.4914, 0.9956], ["S", 0.1702, 0.4904, 0.1157], ["Mo", 0.504, 0.3241, 0.0553], ["S", 0.1692, 0.9896, 0.9964], ["S", 0.1722, 0.991, 0.1167], ["Mo", 0.6701, 0.6565, 0.0567], ["S", 0.3361, 0.3237, 0.996], ["S", 0.3386, 0.3251, 0.116], ["Mo", 0.8365, 0.9894, 0.057], ["S", 0.5051, 0.6571, 0.9958], ["S", 0.5033, 0.6577, 0.1161], ["Mo", 0.6692, 0.1545, 0.0539], ["S", 0.3371, 0.8235, 0.9956], ["S", 0.3373, 0.8241, 0.1156], ["Mo", 0.8376, 0.4905, 0.0553], ["S", 0.502, 0.1565, 0.9947], ["S", 0.5049, 0.1572, 0.1148], ["Mo", 0.0049, 0.8237, 0.0572], ["S", 0.6718, 0.4921, 0.9959], ["S", 0.671, 0.4894, 0.1159], ["Mo", 0.0048, 0.3235, 0.0552], ["S", 0.6714, 0.9875, 0.9952], ["S", 0.669, 0.9909, 0.1156], ["Y", 0.3911, 0.3493, 0.3316], ["Y", 0.0013, 0.1963, 0.6943], ["O", 0.6594, 0.9991, 0.7224], ["O", 0.8143, 0.7906, 0.37], ["O", 0.607, 0.4629, 0.3652], ["O", 0.8932, 0.3173, 0.7029], ["O", 0.4763, 0.4841, 0.5222], ["O", 0.4492, 0.4212, 0.6309], ["O", 0.7094, 0.3664, 0.5163], ["O", 0.6833, 0.4222, 0.6817], ["Y", 0.2202, 0.7249, 0.4298], ["O", 0.8741, 0.7247, 0.7091], ["O", 0.8159, 0.3981, 0.428], ["O", 0.1795, 0.0014, 0.4323], ["O", 0.1992, 0.3506, 0.552], ["Y", 0.6953, 0.3907, 0.8477], ["O", 0.07, 0.9267, 0.3153], ["O", 0.19, 0.1408, 0.644], ["Al", 0.9078, 0.6764, 0.772], ["O", 0.9117, 0.2516, 0.502], ["Al", 0.3225, 0.29, 0.673], ["O", 0.16, 0.2508, 0.3511], ["Y", 0.9148, 0.9748, 0.5917], ["O", 0.3958, 0.8407, 0.6893], ["Al", 0.7766, 0.7687, 0.4363], ["Al", 0.4147, 0.6112, 0.4381], ["Al", 0.897, 0.0911, 0.472], ["O", 0.7736, 0.9804, 0.5227], ["O", 0.0863, 0.0401, 0.7433], ["Y", 0.4253, 0.0364, 0.3012], ["Y", 0.8968, 0.5757, 0.5298], ["Al", 0.3249, 0.5928, 0.8169], ["O", 0.4647, 0.7492, 0.8423], ["O", 0.3896, 0.7, 0.3852], ["O", 0.8064, 0.5435, 0.6021], ["Al", 0.3681, 0.4574, 0.5775], ["Y", 0.5784, 0.7323, 0.5381], ["O", 0.7794, 0.6398, 0.4742], ["Al", 0.1856, 0.961, 0.7755], ["Al", 0.718, 0.8778, 0.7202], ["O", 0.353, 0.9943, 0.7918], ["Y", 0.2787, 0.2357, 0.5024], ["O", 0.494, 0.5782, 0.2957], ["O", 0.6431, 0.097, 0.4699], ["O", 0.544, 0.4431, 0.8804], ["O", 0.1875, 0.4375, 0.8433], ["Y", 0.2626, 0.3049, 0.7855], ["O", 0.0372, 0.8844, 0.6242], ["O", 0.7552, 0.8519, 0.7831], ["Al", 0.0116, 0.3085, 0.8386], ["Y", 0.5676, 0.0074, 0.6474], ["O", 0.0394, 0.4974, 0.5594], ["O", 0.5802, 0.7179, 0.6954], ["Y", 0.6228, 0.6748, 0.8357], ["O", 0.9268, 0.9167, 0.4625], ["O", 0.8748, 0.4164, 0.2124], ["Al", 0.1583, 0.3447, 0.407], ["O", 0.0427, 0.6649, 0.3755], ["Al", 0.5617, 0.2778, 0.7182], ["O", 0.8245, 0.0452, 0.4087], ["Al", 0.8488, 0.3599, 0.7625], ["Al", 0.3601, 0.0796, 0.4177], ["Y", 0.9525, 0.9893, 0.8225], ["O", 0.6689, 0.1559, 0.5816], ["Y", 0.5896, 0.3017, 0.5957], ["O", 0.2278, 0.3683, 0.7014], ["O", 0.2849, 0.6615, 0.7634], ["O", 0.1138, 0.0214, 0.5385], ["Y", 0.0156, 0.0297, 0.3816], ["O", 0.3849, 0.6173, 0.5973], ["Y", 0.5927, 0.9357, 0.4014], ["O", 0.5124, 0.1568, 0.6674], ["O", 0.3717, 0.1816, 0.5677], ["Al", 0.9518, 0.4692, 0.3818], ["O", 0.8052, 0.8346, 0.8823], ["O", 0.9599, 0.1988, 0.6078], ["O", 0.106, 0.765, 0.4984], ["Al", 0.7729, 0.2761, 0.4781], ["Al", 0.956, 0.4972, 0.2692], ["O", 0.6614, 0.2855, 0.7733], ["Al", 0.0141, 0.9038, 0.6917], ["O", 0.7593, 0.5809, 0.8126], ["O", 0.893, 0.394, 0.3229], ["Al", 0.0265, 0.3284, 0.5587], ["O", 0.4054, 0.2798, 0.7301], ["Y", 0.7179, 0.628, 0.3142], ["O", 0.1017, 0.4679, 0.4079], ["O", 0.2845, 0.9089, 0.6069], ["O", 0.1485, 0.5556, 0.263], ["Al", 0.0769, 0.9082, 0.4859], ["O", 0.0821, 0.1964, 0.4503], ["O", 0.3449, 0.4342, 0.4203], ["Y", 0.9293, 0.5177, 0.6664], ["Al", 0.2376, 0.8235, 0.668], ["O", 0.5087, 0.8816, 0.56], ["O", 0.6012, 0.7395, 0.4463], ["O", 0.4264, 0.5205, 0.7916], ["Al", 0.6452, 0.0368, 0.5335], ["O", 0.7315, 0.762, 0.5912], ["O", 0.155, 0.8697, 0.7132], ["O", 0.8806, 0.353, 0.8304], ["O", 0.4399, 0.2241, 0.4574], ["O", 0.9587, 0.1611, 0.8794], ["O", 0.3856, 0.1515, 0.3562], ["O", 0.0268, 0.8284, 0.8059], ["O", 0.3926, 0.9407, 0.4122], ["O", 0.5416, 0.9269, 0.3171], ["O", 0.2022, 0.1061, 0.8325], ["O", 0.2525, 0.8271, 0.2989], ["Y", 0.2594, 0.7084, 0.5658], ["Al", 0.2177, 0.0307, 0.5985], ["O", 0.0168, 0.2157, 0.7836], ["Y", 0.3457, 0.6111, 0.6908], ["O", 0.4167, 0.2215, 0.2611], ["Y", 0.6175, 0.4307, 0.449], ["O", 0.931, 0.6458, 0.2799], ["Y", 0.4558, 0.8864, 0.7753], ["Al", 0.0763, 0.7644, 0.3173], ["O", 0.9393, 0.5424, 0.7512], ["O", 0.8717, 0.9587, 0.6788], ["O", 0.1603, 0.6444, 0.6495], ["O", 0.3366, 0.6641, 0.4867], ["Y", 0.6872, 0.6175, 0.6564], ["Y", 0.3788, 0.6998, 0.3035], ["H", 0.4297, 0.2505, 0.2255], ["H", 0.8316, 0.3162, 0.2118], ["H", 0.1278, 0.9892, 0.2884], ["H", 0.15, 0.4988, 0.2348], ["H", 0.482, 0.4144, 0.9096], ["H", 0.8383, 0.8183, 0.9144], ["H", 0.2543, 0.0946, 0.86], ["H", 0.9464, 0.154, 0.9162]]}, "structure_after_r2scan": {"lattice_angstrom": [[11.0, 0.0, 0.0], [-5.5, 9.526, 0.0], [0.0, 0.0, 25.891]], "sites_fractional": [["Mo", 0.195, 0.5797, 0.0611], ["S", 0.8618, 0.2462, 0.0007], ["S", 0.8623, 0.2462, 0.1209], ["Mo", 0.3616, 0.913, 0.0611], ["S", 0.0289, 0.5797, 0.0006], ["S", 0.0283, 0.5798, 0.1214], ["Mo", 0.1951, 0.0795, 0.0607], ["S", 0.8621, 0.7459, 0.0007], ["S", 0.8614, 0.7456, 0.1211], ["Mo", 0.3617, 0.4135, 0.0608], ["S", 0.0282, 0.079, 0.0003], ["S", 0.0286, 0.0793, 0.1211], ["Mo", 0.5284, 0.7469, 0.0614], ["S", 0.195, 0.4135, 0.0004], ["S", 0.195, 0.4127, 0.1213], ["Mo", 0.529, 0.2468, 0.0605], ["S", 0.1954, 0.9128, 0.0005], ["S", 0.195, 0.9133, 0.1214], ["Mo", 0.6948, 0.5792, 0.0604], ["S", 0.3619, 0.2468, 0.0003], ["S", 0.3622, 0.2468, 0.1208], ["Mo", 0.8616, 0.9128, 0.0608], ["S", 0.5282, 0.5814, 0.0009], ["S", 0.5287, 0.5794, 0.1212], ["Mo", 0.6952, 0.0793, 0.061], ["S", 0.3617, 0.7464, 0.0008], ["S", 0.3614, 0.7465, 0.1217], ["Mo", 0.8621, 0.4133, 0.0611], ["S", 0.5285, 0.0792, 0.0006], ["S", 0.5287, 0.0804, 0.1213], ["Mo", 0.0289, 0.7463, 0.0609], ["S", 0.6963, 0.4129, 0.0002], ["S", 0.695, 0.4132, 0.1209], ["Mo", 0.0289, 0.2461, 0.0608], ["S", 0.6946, 0.9127, 0.0007], ["S", 0.6957, 0.9133, 0.1215], ["Y", 0.3829, 0.3705, 0.3312], ["Y", 0.998, 0.2185, 0.6924], ["O", 0.6531, 0.0181, 0.7215], ["O", 0.8046, 0.8107, 0.3677], ["O", 0.5961, 0.4839, 0.3664], ["O", 0.8889, 0.3374, 0.7001], ["O", 0.4694, 0.5035, 0.5194], ["O", 0.4417, 0.4437, 0.6282], ["O", 0.6905, 0.3837, 0.5143], ["O", 0.6787, 0.4433, 0.6774], ["Y", 0.2123, 0.7509, 0.4269], ["O", 0.8663, 0.753, 0.7078], ["O", 0.8227, 0.4378, 0.4321], ["O", 0.1665, 0.0163, 0.4294], ["O", 0.1913, 0.3732, 0.549], ["Y", 0.6951, 0.4189, 0.8429], ["O", 0.0569, 0.9415, 0.312], ["O", 0.1831, 0.1636, 0.6427], ["Al", 0.9066, 0.7013, 0.768], ["O", 0.9015, 0.2732, 0.5], ["Al", 0.3172, 0.3132, 0.6709], ["O", 0.1502, 0.275, 0.3487], ["Y", 0.9052, 0.9968, 0.5897], ["O", 0.3895, 0.8621, 0.6879], ["Al", 0.767, 0.7915, 0.434], ["Al", 0.4049, 0.6359, 0.4346], ["Al", 0.8864, 0.1125, 0.4691], ["O", 0.7637, 0.002, 0.52], ["O", 0.0837, 0.0646, 0.7421], ["Y", 0.4118, 0.0563, 0.2972], ["Y", 0.8873, 0.5913, 0.5244], ["Al", 0.3302, 0.6104, 0.8201], ["O", 0.4678, 0.7716, 0.8435], ["O", 0.3817, 0.7249, 0.3816], ["O", 0.8014, 0.568, 0.5978], ["Al", 0.3608, 0.4787, 0.5744], ["Y", 0.5709, 0.7558, 0.5355], ["O", 0.7703, 0.6656, 0.4735], ["Al", 0.183, 0.983, 0.7732], ["Al", 0.7148, 0.8987, 0.7201], ["O", 0.3471, 0.008, 0.7901], ["Y", 0.2643, 0.2517, 0.5005], ["O", 0.4858, 0.5978, 0.2951], ["O", 0.6342, 0.1198, 0.4674], ["O", 0.5861, 0.4931, 0.893], ["O", 0.1806, 0.4607, 0.8434], ["Y", 0.2573, 0.3263, 0.7834], ["O", 0.0288, 0.9085, 0.6223], ["O", 0.7535, 0.8801, 0.7842], ["Al", 0.0065, 0.3316, 0.8375], ["Y", 0.5639, 0.0299, 0.6463], ["O", 0.0281, 0.5162, 0.5603], ["O", 0.5754, 0.7371, 0.6963], ["Y", 0.6304, 0.7041, 0.8389], ["O", 0.917, 0.9404, 0.4597], ["O", 0.8634, 0.4085, 0.2145], ["Al", 0.1502, 0.3676, 0.4053], ["O", 0.0355, 0.6875, 0.3719], ["Al", 0.5577, 0.3008, 0.7149], ["O", 0.8152, 0.0667, 0.4054], ["Al", 0.8464, 0.3849, 0.7588], ["Al", 0.3468, 0.0995, 0.4141], ["Y", 0.9533, 0.0149, 0.8214], ["O", 0.6624, 0.178, 0.5798], ["Y", 0.5794, 0.3221, 0.5933], ["O", 0.2255, 0.3929, 0.7004], ["O", 0.2978, 0.6723, 0.7627], ["O", 0.1021, 0.04, 0.5362], ["Y", 0.0065, 0.0508, 0.3787], ["O", 0.3783, 0.6392, 0.5933], ["Y", 0.5839, 0.9587, 0.3974], ["O", 0.5046, 0.1773, 0.665], ["O", 0.3607, 0.2011, 0.5653], ["Al", 0.9463, 0.4943, 0.3819], ["O", 0.8138, 0.8669, 0.8864], ["O", 0.9536, 0.2206, 0.6059], ["O", 0.0957, 0.7844, 0.4958], ["Al", 0.7619, 0.2989, 0.4765], ["Al", 0.942, 0.5052, 0.27], ["O", 0.6587, 0.3107, 0.7695], ["Al", 0.009, 0.9292, 0.6898], ["O", 0.7595, 0.6092, 0.8093], ["O", 0.8748, 0.4086, 0.3252], ["Al", 0.0175, 0.349, 0.5565], ["O", 0.4025, 0.3048, 0.7276], ["Y", 0.7077, 0.6441, 0.314], ["O", 0.0972, 0.4932, 0.406], ["O", 0.2743, 0.9293, 0.6047], ["O", 0.1344, 0.5585, 0.2711], ["Al", 0.0639, 0.9263, 0.4835], ["O", 0.0728, 0.218, 0.448], ["O", 0.3371, 0.4582, 0.4183], ["Y", 0.9242, 0.5321, 0.659], ["Al", 0.2318, 0.8455, 0.666], ["O", 0.5002, 0.9036, 0.5584], ["O", 0.5912, 0.7611, 0.4434], ["O", 0.4299, 0.5253, 0.8066], ["Al", 0.6357, 0.0587, 0.5313], ["O", 0.7198, 0.788, 0.5908], ["O", 0.1487, 0.8922, 0.7108], ["O", 0.8762, 0.3774, 0.8274], ["O", 0.4245, 0.2449, 0.4532], ["O", 0.956, 0.1872, 0.8805], ["O", 0.3655, 0.1664, 0.3522], ["O", 0.0239, 0.8509, 0.8041], ["O", 0.3845, 0.9645, 0.408], ["O", 0.5302, 0.9496, 0.3134], ["O", 0.2048, 0.1294, 0.83], ["O", 0.2412, 0.8442, 0.2921], ["Y", 0.2519, 0.7324, 0.5629], ["Al", 0.2075, 0.0512, 0.5967], ["O", 0.0133, 0.2376, 0.7833], ["Y", 0.3415, 0.6346, 0.6857], ["O", 0.4153, 0.2502, 0.2593], ["Y", 0.5966, 0.4569, 0.4517], ["O", 0.9214, 0.6572, 0.2759], ["Y", 0.4538, 0.9021, 0.7742], ["Al", 0.0665, 0.781, 0.3126], ["O", 0.9347, 0.5664, 0.7456], ["O", 0.8666, 0.9839, 0.6778], ["O", 0.1567, 0.6667, 0.6475], ["O", 0.3283, 0.6892, 0.4835], ["Y", 0.6841, 0.6405, 0.654], ["Y", 0.3723, 0.7225, 0.3], ["H", 0.4303, 0.283, 0.2242], ["H", 0.8121, 0.3093, 0.2209], ["H", 0.1113, 0.0027, 0.2841], ["H", 0.1272, 0.4669, 0.2712], ["H", 0.4939, 0.4522, 0.9077], ["H", 0.8559, 0.8394, 0.9131], ["H", 0.2591, 0.1153, 0.856], ["H", 0.8931, 0.1609, 0.9094]]}, "definitions": "The barrier for holes is the channel's valence edge less the insulator's, and that for electrons is the insulator's conduction edge less the channel's. By our own rule, the glass's valence edge passes over one filled level for every 20 anions, which in oxides usually puts it 0.2 to 0.7 eV under the highest, and with nitrogen can put it further. Its conduction edge passes over up to as many empty levels that are spread over fewer than ten atoms.", "run_times": ["r²SCAN and HSE06 on the channel in our DFT code, 2 runs (3 to 12 atoms): 8 to 30 s each on 16 vCPUs (AMD EPYC, Intel Xeon).", "melt, quench and vibrations of the glass with PET-MAD, 6 runs (110 atoms): 1,494 to 2,301 s each on 4 vCPUs (AMD EPYC).", "r²SCAN relaxation of the glass in our DFT code, 6 runs (110 atoms): 90 to 662 s each on 16 vCPUs (AMD EPYC, Intel Xeon).", "levels of the glass in our DFT code, once with HSE06 and twice with dielectric-dependent PBE0, 6 runs (110 atoms): 173 to 328 s each on 16 vCPUs (AMD EPYC, Intel Xeon).", "melt and quench of the film with PET-MAD, 16 runs (132 atoms): 1,125 to 2,177 s each on 4 vCPUs (AMD EPYC, Intel Xeon).", "relaxation of the sheet on the film with PET-MAD and D3, 16 runs (168 atoms): 234 to 1,370 s each on 4 vCPUs (AMD EPYC, Intel Xeon).", "r²SCAN+rVV10 relaxation of the stack in our DFT code, 16 runs (168 atoms): 54 to 119 s each on 16 vCPUs (AMD EPYC)."]}